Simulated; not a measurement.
{"formula": "SnS2", "space_group": "P-3m1", "property": "core-level shift in X-ray photoemission", "of": {"line": "S 2p", "reference": "2H-TaS₂, in space group 194"}, "method": {"name": "r²SCAN without spin–orbit coupling, with a core electron taken out of one atom in a supercell of 54 atoms, and the valence electrons relaxed (ΔSCF). Our own script subtracts the reference crystal's result", "program": "VASP 6.6.1, with our DFT code and pydefect 0.10.1 for a charged supercell's images", "known_error": "In our tests on 31 lines of mostly covalent crystals with a gap and no oxygen or halogen, it missed the measured shifts by 0.3 eV on average, usually too high, and by about 0.9 in diamond, AlN and ZnS, while in ionic oxides most shifts were about 1 eV too high."}, "notes": ["The hole leaves the supercell charged. The screening part includes a correction of +0.28 eV for its periodic images, with the electrons' permittivity of 5.2 to 7.5 that our DFT code gives in r²SCAN.", "Counted from the valence band's top, as the known error's measurements of such crystals are too, a shift tells as much of that top as of the atom's charge. Counted from the Fermi level, as most spectra are, the line would lie higher by up to that top's real distance from the conduction band. The top is r²SCAN's, whose error differs between kinds of state, so a small shift between two crystals with unlike tops may be the functional's.", "A positive shift is a higher binding energy than the reference's. The initial-state part is from the level's depth in the ground state, and the screening part is positive where the hole is screened less well than in the reference. Satellites, vibrations and surfaces are left out.", "The level's depth is from the crystal's own cell, and the screening part from two runs of the supercell with the same settings, with the hole and without. There the hole's atom is a species of its own, and the others may have softer PAW files.", "The reference was calculated at its measured structure.", "The remaining notes are on the crystal's structure and ground state.", "The gap in r²SCAN+rVV10 is typically 20 to 30% too narrow, by our tests."], "structure": {"cell": {"a": 3.661, "c": 5.965}, "sites": [["Sn", "1a", 0, 0, 0], ["S", "2d", "1/3", "2/3", 0.2455]], "relaxed_in": "r²SCAN+rVV10", "starting_structure": "a calculated one from the Materials Project"}, "values": {"binding_energy_from_the_valence_band_top_eV": 160.26, "binding_energy_shift_eV": -0.55, "initial_state_part_eV": -0.85, "screening_part_eV": 0.31, "counted_from": "the valence band's top", "reference_counted_from": "the Fermi level"}, "ground_state": {"method": "r²SCAN+rVV10", "program": "our DFT code", "energy_above_hull_meV_per_atom": 0, "magnetic_order": "none"}, "run_times": {"this_property": ["Our DFT code, r²SCAN DFPT permittivity and Born charges with their ground state (3 atoms, 288 k-points, 288-point k-mesh for the density and further k-points of its own for the field's response): 11 s on 4 vCPUs (AMD EPYC).", "pydefect, image-charge correction: 2 s on 4 vCPUs (AMD EPYC).", "Its runs, timed or not, include those on its reference."]}}